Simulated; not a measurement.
{"formula": "Ir2S3", "space_group": "Pbcn", "property": "relaxed structure and ground state", "method": {"name": "PBE", "program": "VASP 6.6.1", "in_general": "The crystal is relaxed with density functional theory in VASP, a plane-wave PAW code, using PBE, a GGA functional, with spin. DFT starts from a learned potential's guess (PET-MAD or PET-OMat) where that lies near the starting structure, and from the starting structure too where the guess goes far. A few collinear magnetic orders are tried wherever a moment survives, and the relaxation keeps the starting symmetry unless such an order lowers it. All this is at 0 K, for perfectly ordered crystals, without zero-point energy, spin–orbit coupling, a Hubbard U or long-range dispersion forces. VASP gives the energies, forces and stresses, and our own optimiser moves the atoms and the cell, with the stress corrected for the finite cutoff."}, "structure": {"cell": {"a": 8.532, "b": 6.06, "c": 6.191}, "sites": [["Ir", "8d", 0.1081, 0.2492, 0.0296], ["S", "4c", 0, 0.5441, 0.25], ["S", "8d", 0.1499, 0.1094, 0.3908]], "relaxed_in": "PBE", "starting_structure": "a calculated one from the Materials Project", "before_relaxation": {"space_group": "Pbcn", "cell": {"a": 8.514, "b": 6.04, "c": 6.175}, "sites": [["Ir", "8d", 0.108, 0.2492, 0.0296], ["S", "4c", 0, 0.5447, 0.25], ["S", "8d", 0.1501, 0.1094, 0.3911]]}}, "values": {"volume_Å3_per_atom": 16.01, "density_g_per_cm3": 9.97, "formation_energy_eV_per_atom": -0.37, "band_gap_eV": 0.74, "least_direct_gap_eV": 0.79, "magnetic_order": "none"}, "notes_on_the_results": {"notes": ["Relaxed Ir₂S₃: space group Pbcn, 20 atoms in the primitive cell, 16.01 Å³ per atom, 9.97 g/cm³", "Neighbours: Ir has 6 S at 2.33 to 2.43 Å [IrS₆ octahedron, angles 78 to 109°]. S1 has 4 Ir (2 at 2.33 and 2 at 2.43 Å). S2 has 4 Ir at 2.36 to 2.42 Å. The shortest Ir–Ir distance is 3.29 Å.", "Formation energy: −0.370 eV per atom, from fcc Ir (space group Fm-3m) and orthorhombic S₈ (space group Fddd).", "Magnetism: no moments survive from a start with parallel spins.", "Band gap (PBE): 0.74 eV, indirect, from Γ to a point near k = (0, 0.25, 0). At their nearest, the two edges' k-points lie 0.26 Å⁻¹ apart. The least direct gap is 0.79 eV, at Γ. Here k is in the reciprocal axes of the conventional cell."]}, "run_times": {"this_calculation": ["VASP, PBE single point, 3 runs (20 atoms): from 42 s (3×3×3 k-mesh, spin-polarised, light settings) to 72 s (72 k-points) on 32 vCPUs (AMD EPYC), summing to 3.1 min.", "The learned potential PET-OMat, finite-difference Hessian to precondition DFT's relaxation (20 atoms): 9 s on 4 vCPUs (Intel Xeon).", "VASP, PBE relaxation (20 atoms, 36 k-points, 3 steps): 68 s on 32 vCPUs (AMD EPYC).", "VASP, PBE single point with band energies (20 atoms, 72 k-points, bands at 129 k-points): 3.9 min on 32 vCPUs (AMD EPYC).", "Together these used 4.3 vCPU-hours."]}}